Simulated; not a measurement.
{"formula": "BaCuBi2", "space_group": "P4/nmm", "property": "Bader charges", "method": {"name": "r²SCAN+rVV10, with Bader's analysis of the density", "program": "our DFT code", "known_error": "In our tests on over 100 crystals, our DFT code's and VASP's mean charges of an element differed by 0.01 e in the median, and by about 0.3 e at most, in perchlorates, where our DFT code's match a calculation with all the electrons."}, "notes": ["Sites are numbered by element in the order of the structure's list, and are given only where an element's atoms differ by 0.05 e or more.", "A Bader charge is not an oxidation state: in a salt it's usually smaller, and in an alloy it also counts how the atoms share the space.", "Our own script averages the atoms' charges, and gives any maximum of the density on a bond between two like atoms of a non-metal or metalloid to those atoms.", "Electrons between the atoms, as in an electride, count as an atom's unless the density has a maximum there.", "The values leave out spin–orbit coupling."], "values": {"mean_charges_e": {"Ba": 1.23, "Cu": -0.1, "Bi": -0.57}, "charges_of_unlike_sites_e": {"Bi1": -0.51, "Bi2": -0.62}, "mean_basin_volumes_Å3": {"Ba": 28.1, "Cu": 16.8, "Bi": 38.2}}, "structure": {"origin_choice": 2, "cell": {"a": 4.646, "c": 11.242}, "sites": [["Ba", "2c", 0.25, 0.25, 0.2425], ["Cu", "2a", 0.75, 0.25, 0], ["Bi", "2b", 0.75, 0.25, 0.5], ["Bi", "2c", 0.25, 0.25, 0.8778]], "relaxed_in": "r²SCAN+rVV10", "starting_structure": "a calculated one from the Alexandria database"}, "ground_state": {"method": "r²SCAN+rVV10", "program": "our DFT code", "energy_above_hull_meV_per_atom": 110, "magnetic_order": "none"}, "notes_on_the_results": {"notes": ["The remaining notes are on the crystal's structure and ground state.", "Another structure of this formula, one from Alexandria in space group Cmcm, lies 37 meV per atom below the crystal."]}, "run_times": {"this_property": ["Our DFT code, r²SCAN+rVV10 single point with Bader charges (8 atoms, 384 k-points): 33 s on 4 vCPUs (Intel Xeon)."]}}